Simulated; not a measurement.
{"property": "core-level binding energies and their shifts (XPS)", "surface": "hydroxylated monoclinic HfO₂(001), with 7.6 bridging OH per nm²", "species": "The face's own top atoms, with nothing added.", "structure_from": "r²SCAN+rVV10 in our DFT code relaxed it.", "series": ["Core levels of hydroxylated HfO₂, changing its form and face", "Core levels of monoclinic HfO₂(001), changing how the surface is ended"], "slab": "The slab was cut from the bulk crystal, with 4 trilayers, of which the lowest is held. Water was split on it, at places that were sought with the learned potential PET-MAD and ranked in r²SCAN+rVV10. Its back has the same ending, which is held too. Here its cell has 16 H, 72 O and 32 Hf in all, on 1.06 nm².", "definition": "A binding energy is the energy that takes one electron out of that atom's core shell, with the other electrons relaxed and the nuclei held, as in the main line of an X-ray photoelectron spectrum (XPS). It counts from the clean face's vacuum level, with the substrate's own lines held where they are on the clean face, as spectra are aligned in practice. A measured spectrum counts from the sample's Fermi level, and so lies several eV lower, so it's the distances between the lines here, the substrate's included, that compare with one. A shift is this line less the other, so that a positive one is a higher binding energy. Its initial-state part is the change in the depth of the shell's Kohn–Sham level without a hole, and its final-state part is the rest, which is negative where the hole is better screened. Satellites, multiplets and vibrations are left out.", "method": "Plane-wave PAW DFT in VASP 6.6.1, in r²SCAN, HSE06 and PBEsol, all on that one structure, with a cutoff of 450 eV, real-space projectors, Gaussian smearing of 0.05 eV, the Γ point, and the Coulomb kernel cut off across the vacuum. The PAW files are H, O and Hf_sv_GW. Each energy is the difference of two self-consistent total energies, with and without the hole (ΔSCF). The hole is spherical and has no spin, and the rest of the core is frozen. The runs have no spin. The electron leaves the slab. Our own classical correction turns the thin slab, with a hole in every cell, into a thick solid with one hole. It treats the hole as a charge in a layered dielectric (after Komsa and Pasquarello, Phys. Rev. Lett. 110, 095505, 2013), whose permittivity is the slab's own answer to a field in r²SCAN. With a hole the bands' fillings are held, with few or no empty bands, so VASP's warnings of too few bands and of their order are expected. The energy is minimised until a step gains under 3 meV, or for at most 16 steps (twice, if those still gain over 30), in PBEsol from the ground state's orbitals, and then in each other functional from the last one's. That aims at the state which grows out of the ground state, though where the hole pulls an empty level down, electrons can drift into it. Charges are Bader's, from critic2, and count the hole's own. They're only a rough guide to a shift, since a hole makes its atom's basin swell, and the border between two atoms of one element moves easily. A bond here is a distance within about 0.4 Å of the sum of two covalent radii.", "scale": "The calculation gives only differences, so each functional is made to match one measured line of each element, which no shift depends on: O 1s at 539.9 eV in H2O gas (as given by Ozaki et al., 2016); Hf 4f7/2 at 14.2 eV from the Fermi level in hafnium (as given by the X-Ray Data Booklet), with HSE06 made to match r²SCAN on HfCl4 gas instead. ", "known_errors": "Our lab check was on OH, water and small molecules on oxides, half of them on TiO₂. r²SCAN missed 14 measured shifts between two lines of one element in one sample by 0.30 eV on average, or 11% of their mean size (HSE06 by 0.31 eV and PBEsol by 0.29 eV), and by 1.1 at most, and had the right sign in 14 of the 14 of 0.2 eV or more. It missed 4 distances between lines of unlike elements by 0.34 eV on average, or 0.16% (HSE06 by 0.26 eV and PBEsol by 0.53 eV), and by 0.5 at most. That met our own marks. It had no case like this one, with such a species on this sort of substrate, so these values' errors may be larger. A transition metal's own line in a compound is less sure: r²SCAN missed 6 measured shifts of Ti, Cr, Fe and Co between gases by 0.45 eV on average, or 18% (HSE06 by 0.30 eV). The scale of Hf is set in a metallic crystal, and carries over to other materials less well. On such scales r²SCAN's binding energies of gases were off from measurements by -0.1 to +0.1 eV for Sn, -1.2 to -0.3 eV for Ti, -1.1 to -0.3 eV for Cr, +0.3 to +0.4 eV for Fe and +0.2 to +0.9 eV for Co (at most 0.3%), and no other element was tested. A distance between such a line and another element's has that error too, and shifts between like compounds should be surer. On the molecules by which we chose the PAW files, r²SCAN's shifts differed on average from those of all-electron PySCF, whose whole core relaxes, by 0.03 eV for O (2%; 8 molecules; 0.05 eV in the final-state part alone) and 0.04 eV for Hf (2%; 3 molecules; 0.25 eV in the final-state part alone). In tests on a few insulators and semiconductors, a line moved by 0.03 eV on average and 0.16 at most with the holes twice as far apart, at the same coverage (21 holes, in PBEsol); by 0.03 eV on average and 0.10 at most with a thicker slab (9 holes, in PBEsol); by 0.01 eV on average and 0.08 at most with a finer k-mesh (15 holes, in PBEsol); by 0.03 eV on average and 0.13 at most with a cutoff of 600 eV and exact projectors (9 holes, in r²SCAN). Between our thin slabs of one compound, the distance of the substrate's own lines from each other varies by up to about 0.4 eV (0.7 in SrTiO₃). A line also depends on its structure: bonds 0.02 Å shorter moved one molecule's Hf 4f by 0.22 eV.", "substrate": {"about": "Its own lines are of a hole on one atom near the clean slab's middle, which is only 5 Å under its outermost atoms, moved by their initial-state shifts to the mean of that element's atoms there.", "binding_energy_eV": {"Hf 4f7/2": {"r²SCAN": 21.39, "HSE06": 21.39, "PBEsol": 21.0}, "O 1s": {"r²SCAN": 535.3, "HSE06": 535.31, "PBEsol": 535.4}}, "standard_deviation_of_those_atoms'_levels_in_r²SCAN_eV": {"Hf": 0.03, "O": 0.16}, "electronic_permittivity_in_the_slab's_middle_in_r²SCAN": 4.3}, "lines": [{"line": "O 1s", "atom": "O1", "which_is": "O bonded to H and 2 Hf", "atoms_like_it_with_itself": 4, "bond_lengths_ang": {"H": [0.96], "Hf": [2.13, 2.2]}, "height_over_the_clean_face's_outermost_heavy_atom_ang": 0.0, "binding_energy_eV": {"r²SCAN": 536.45, "HSE06": 536.46, "PBEsol": 536.48}, "shifts": [{"from": "the substrate's own line", "eV": {"r²SCAN": 1.15, "HSE06": 1.15, "PBEsol": 1.08}, "initial-state_part_in_r²SCAN_eV": 0.0, "final-state_part_in_r²SCAN_eV": 1.15}], "in_r²SCAN": {"bader_charge_without_and_with_the_hole_e": [-1.31, -0.8], "correction_for_the_hole's_images_already_included_eV": 3.01}}, {"line": "Hf 4f7/2", "atom": "Hf2", "which_is": "Hf bonded to 6 O", "atoms_like_it_with_itself": 4, "bond_lengths_ang": {"O": [1.96, 2.05, 2.07, 2.13, 2.15, 2.2]}, "height_over_the_clean_face's_outermost_heavy_atom_ang": -1.2, "binding_energy_eV": {"r²SCAN": 21.38, "HSE06": 21.38, "PBEsol": 21.02}, "shifts": [{"from": "the substrate's own line", "eV": {"r²SCAN": -0.01, "HSE06": -0.01, "PBEsol": 0.02}, "initial-state_part_in_r²SCAN_eV": -0.28, "final-state_part_in_r²SCAN_eV": 0.27}], "in_r²SCAN": {"bader_charge_without_and_with_the_hole_e": [2.61, 2.76], "correction_for_the_hole's_images_already_included_eV": 2.87}}, {"line": "Hf 4f7/2", "atom": "Hf3", "which_is": "Hf bonded to 7 O", "atoms_like_it_with_itself": 4, "bond_lengths_ang": {"O": "2.01 to 2.27"}, "height_over_the_clean_face's_outermost_heavy_atom_ang": -1.5, "binding_energy_eV": {"r²SCAN": 21.54, "HSE06": 21.54, "PBEsol": 21.16}, "shifts": [{"from": "the substrate's own line", "eV": {"r²SCAN": 0.15, "HSE06": 0.15, "PBEsol": 0.15}, "initial-state_part_in_r²SCAN_eV": -0.04, "final-state_part_in_r²SCAN_eV": 0.19}], "in_r²SCAN": {"bader_charge_without_and_with_the_hole_e": [2.65, 2.79], "correction_for_the_hole's_images_already_included_eV": 2.85}}, {"line": "O 1s", "atom": "O4", "which_is": "O bonded to 2 Hf", "atoms_like_it_with_itself": 4, "bond_lengths_ang": {"Hf": [1.96, 2.01]}, "hydrogen_bonds": ["accepted from O, 1.97 Å from the H"], "height_over_the_clean_face's_outermost_heavy_atom_ang": -0.3, "binding_energy_eV": {"r²SCAN": 534.67, "HSE06": 534.66, "PBEsol": 534.83}, "shifts": [{"from": "the substrate's own line", "eV": {"r²SCAN": -0.63, "HSE06": -0.66, "PBEsol": -0.58}, "initial-state_part_in_r²SCAN_eV": -0.76, "final-state_part_in_r²SCAN_eV": 0.13}], "in_r²SCAN": {"bader_charge_without_and_with_the_hole_e": [-1.24, -0.74], "correction_for_the_hole's_images_already_included_eV": 2.94}}, {"line": "O 1s", "atom": "O5", "which_is": "O bonded to 3 Hf", "atoms_like_it_with_itself": 4, "bond_lengths_ang": {"Hf": [2.05, 2.05, 2.22]}, "height_over_the_clean_face's_outermost_heavy_atom_ang": -1.7, "binding_energy_eV": {"r²SCAN": 535.2, "HSE06": 535.21, "PBEsol": 535.31}, "shifts": [{"from": "the substrate's own line", "eV": {"r²SCAN": -0.1, "HSE06": -0.11, "PBEsol": -0.09}, "initial-state_part_in_r²SCAN_eV": -0.23, "final-state_part_in_r²SCAN_eV": 0.13}], "in_r²SCAN": {"bader_charge_without_and_with_the_hole_e": [-1.32, -0.79], "correction_for_the_hole's_images_already_included_eV": 2.83}}, {"line": "O 1s", "atom": "O6", "which_is": "O bonded to 4 Hf", "atoms_like_it_with_itself": 8, "bond_lengths_ang": {"Hf": [2.13, 2.13, 2.2, 2.27]}, "height_over_the_clean_face's_outermost_heavy_atom_ang": -2.8, "binding_energy_eV": {"r²SCAN": 535.68, "HSE06": 535.72, "PBEsol": 535.78}, "shifts": [{"from": "the substrate's own line", "eV": {"r²SCAN": 0.38, "HSE06": 0.41, "PBEsol": 0.38}, "initial-state_part_in_r²SCAN_eV": 0.28, "final-state_part_in_r²SCAN_eV": 0.1}], "in_r²SCAN": {"bader_charge_without_and_with_the_hole_e": [-1.34, -0.82], "correction_for_the_hole's_images_already_included_eV": 2.77}}, {"line": "O 1s", "atom": "O7", "which_is": "O bonded to H and 2 Hf", "atoms_like_it_with_itself": 4, "bond_lengths_ang": {"H": [0.98], "Hf": [2.15, 2.18]}, "hydrogen_bonds": ["donated to O, 1.97 Å from the H"], "height_over_the_clean_face's_outermost_heavy_atom_ang": -0.7, "binding_energy_eV": {"r²SCAN": 536.6, "HSE06": 536.59, "PBEsol": 536.58}, "shifts": [{"from": "the substrate's own line", "eV": {"r²SCAN": 1.29, "HSE06": 1.28, "PBEsol": 1.17}, "initial-state_part_in_r²SCAN_eV": 0.37, "final-state_part_in_r²SCAN_eV": 0.92}], "in_r²SCAN": {"bader_charge_without_and_with_the_hole_e": [-1.36, -0.83], "correction_for_the_hole's_images_already_included_eV": 2.93}}], "agreement_of_the_functionals": {"shifts_whose_sign_they_agree_on": 5, "shifts_whose_sign_they_disagree_on": 0, "other_shifts_within_0.1_eV_of_zero_in_one_or_more": 2, "their_mean_span": "0.05 eV, or 9% of the shifts' mean size"}, "structure": {"about": "In Å, with z along the outward normal. The atoms with lines are numbered, and the slab's nearest atoms follow.", "cell_ang": [[10.179, 0.0, 0.0], [0.0, 10.368, 0.0], [0.0, 0.0, 22.0]], "atoms": ["O1 0.00 0.00 0.00", "Hf2 0.83 1.55 -1.20", "Hf3 3.85 -1.09 -1.45", "O4 -0.52 -2.56 -0.28", "O5 -3.01 -2.09 -1.73", "O6 4.88 -7.75 -2.83", "O7 2.65 -4.64 -0.66", "H 0.53 -0.64 0.48", "H 3.27 -4.03 -0.20", "Hf 0.83 -3.63 -1.21", "O -0.52 2.63 -0.28", "H -1.82 -4.03 -0.20", "Hf -1.24 -1.09 -1.45", "O 4.57 -2.56 -0.28", "O 2.08 3.09 -1.73", "O 2.08 -2.09 -1.72", "Hf -4.26 -3.64 -1.20", "O 0.25 0.10 -2.56", "Hf 4.23 -9.27 -4.18", "Hf 6.46 -6.63 -3.72", "O 2.65 0.55 -0.66", "H -1.82 1.15 -0.20", "Hf 3.85 -6.27 -1.45", "O -0.21 2.62 -2.83", "O 5.34 0.10 -2.56", "Hf 5.92 -8.82 -1.20", "O 5.09 0.00 0.00", "O 3.03 -0.34 -3.37", "Hf -3.72 -1.45 -3.72", "O 4.88 -2.57 -2.83", "O -0.21 -2.57 -2.83"]}, "run_times": ["the ground state of a slab in VASP, in PBEsol and then r²SCAN and then HSE06, with its answer to a field (120 atoms): 2,314 s on 16 vCPUs (AMD EPYC).", "a core hole of a slab in VASP, in PBEsol and then r²SCAN and then HSE06, 9 runs (120 atoms): 993 to 1,463 s each on 16 vCPUs (AMD EPYC, Intel Xeon)."]}